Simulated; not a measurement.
{"formula": "MgNiCoF6", "space_group": "P-31c", "property": "lattice thermal conductivity", "of": {"temperature_K": 600}, "method": {"name": "the phonons' Boltzmann equation with three-phonon, four-phonon and isotope scattering but none by spins, and wave-like tunnelling between branches, on forces from r²SCAN+U", "program": "The DFT code, phono3py 4.13 and FourPhonon 1.3, with our own scripts for the force constants", "known_error": "In our test of r²SCAN near 300 K on 44 crystals that are bonded in three dimensions, it lay typically 13% above single crystals' measured values and 50% above polycrystals', and one in ten was off by a factor of 2. None of those was a metal or a magnet, or held hydrogen."}, "notes": ["The crystal is taken as perfectly ordered, and any mixing of its elements on one kind of site, as in a solid solution, would usually lower the conductivity, and greatly if their masses differ widely.", "The conductivity is a mean over directions, for the perfect lattice as it is at 0 K, whether or not that survives to this temperature.", "The force constants were fitted to the forces in 78 randomly displaced supercells, with Born charges found by perturbation theory with PBEsol+U, on the crystal as relaxed in that, with a U of 3.32 eV on Co and 6.2 eV on Ni.", "The forces are those of the ferrimagnetic state that was calculated, at 0 K. Heat that the spins carry is left out, and so is their scattering of phonons. That scattering would lower the lattice's part, above all where the spins are disordered. In our test at 300 K, MnF₂, MnO and MnTe, and NiO and Fe₂O₃ with a U, came out at 0.7 to 1.4 times their measured conductivities, but Cr₂O₃ at 3.4 times.", "The strongest bonds set the cubic forces' share, which says little of a loosely held atom.", "The carriers' medians are weighted by the heat that each mode carries, and that of the free path needn't be the product of the other two. These medians follow whichever modes still carry the heat, so more scattering can raise them.", "Branches are counted from the lowest at each wavevector.", "The phonons' mesh has 405 wavevectors, and a listed mode's share of the heat is that of all its equivalent wavevectors together. The modes nearest Γ also stand for the longer waves that the mesh misses, so their shares, and those of the lowest frequencies, depend on the mesh.", "Tunnelling between branches is in the conductivity, and is left out of the shares of the heat and of the medians.", "The heat capacity and the diffusivity too are the vibrations' alone.", "Wavevectors q are in the reciprocal axes of the conventional cell.", "The remaining notes are on the crystal's structure and ground state.", "In our tests on five chlorides and bromides, the gap in r²SCAN with a U was up to 1.5 eV too narrow. We have tested no fluoride, whose gap may be several eV too narrow.", "r²SCAN+U can choose the wrong magnetic order, or give one to a crystal that really has none."], "values": {"conductivity_W_per_m_K": 4.0, "conductivity_by_axis_W_per_m_K": {"a": 4.2, "b": 4.2, "c": 3.6}, "isotopically_pure_conductivity_W_per_m_K": 4.0, "conductivity_in_100_nm_grains_W_per_m_K": 3.4, "conductivity_by_axis_within_one_100_nm_grain_W_per_m_K": {"a": 3.5, "b": 3.5, "c": 3.1}, "frequency_below_which_heat_is_carried_in_100_nm_grains_cm-1": {"50%": 89, "90%": 232}, "percent_of_heat_by_the_lowest_three_branches_in_100_nm_grains": 62, "lattice_thermal_diffusivity_mm2_per_s": 1.1, "isochoric_heat_capacity_MJ_per_m3_K": 3.6, "heat_carriers": {"median_free_path_nm": 12, "median_speed_km_per_s": 3.1, "median_lifetime_ps": 3.6, "percent_of_heat_capacity_that_carries_half_the_heat": 0.95}, "frequency_below_which_heat_is_carried_cm-1": {"50%": 77, "90%": 212}, "percent_of_heat_by_frequency_cm-1": {"0 to 50": 21, "50 to 100": 43, "100 to 150": 15, "150 to 200": 10, "200 to 250": 4, "250 to 300": 2, "over 300": 5}, "percent_of_heat_by_branch": {"1": 27, "2": 18, "3": 24, "4": 5, "5": 3, "6": 2, "7 to 54": 22}, "modes_that_carry_the_most_heat": [{"branch": 3, "at": "q = (1/9, 0, 0)", "equivalent_wavevectors": 6, "frequency_cm-1": 54, "speed_km_per_s": 6.4, "lifetime_ps": 9.2, "percent_of_heat": 6.5}, {"branch": 1, "at": "q = (1/9, 0, 1/5)", "equivalent_wavevectors": 12, "frequency_cm-1": 32, "speed_km_per_s": 2.9, "lifetime_ps": 23, "percent_of_heat": 5.9}, {"branch": 3, "at": "q = (1/9, 0, 1/5)", "equivalent_wavevectors": 12, "frequency_cm-1": 73, "speed_km_per_s": 6.1, "lifetime_ps": 4.0, "percent_of_heat": 4.3}, {"branch": 1, "at": "q = (1/9, 0, 0)", "equivalent_wavevectors": 6, "frequency_cm-1": 28, "speed_km_per_s": 3.4, "lifetime_ps": 21, "percent_of_heat": 4.2}, {"branch": 3, "at": "q = (0, 0, 1/5)", "equivalent_wavevectors": 2, "frequency_cm-1": 41, "speed_km_per_s": 5.2, "lifetime_ps": 18, "percent_of_heat": 2.9}, {"branch": 2, "at": "q = (1/9, 0, 1/5)", "equivalent_wavevectors": 12, "frequency_cm-1": 41, "speed_km_per_s": 3.6, "lifetime_ps": 7.5, "percent_of_heat": 2.9}, {"branch": 2, "at": "q = (1/9, 0, 0)", "equivalent_wavevectors": 6, "frequency_cm-1": 32, "speed_km_per_s": 3.8, "lifetime_ps": 9.6, "percent_of_heat": 2.4}, {"branch": 1, "at": "q = (1/9, 0, 2/5)", "equivalent_wavevectors": 12, "frequency_cm-1": 51, "speed_km_per_s": 3.3, "lifetime_ps": 8.9, "percent_of_heat": 2.3}], "heat_capacity_weighted_anharmonic_linewidth_percent_of_frequency": 3.7, "cubic_forces_at_classical_thermal_displacements_percent_of_harmonic": 27, "four_phonon_percent_of_heat_carrying_phonons_scattering": 10, "tunnelling_percent_of_conductivity": 18}, "structure": {"cell": {"a": 5.116, "c": 8.71}, "sites": [["Mg", "2c", "1/3", "2/3", 0.25], ["Ni", "2b", 0, 0, 0], ["Co", "2d", "2/3", "1/3", 0.25], ["F", "12i", 0.0091, 0.3363, 0.1285]], "relaxed_in": "r²SCAN+U (U = 2.4 eV on Ni and 2.3 eV on Co)", "starting_structure": "a calculated one from the Alexandria database"}, "ground_state": {"method": "r²SCAN+U", "program": "dft", "energy_above_hull_meV_per_atom": 40, "magnetic_order": "ferrimagnetic"}, "notes_on_the_results": {"notes": ["The conductivity would be 10% higher without four-phonon scattering, and unchanged in the relaxation-time approximation.", "Our own correction for the longest sound waves, which phono3py's mesh samples poorly, gives 11% of the conductivity.", "The grains' walls are taken to scatter every phonon. The conductivity in grains includes 0.73 W/(m K) of tunnelling, which was calculated again with the walls' scattering added to the modes' widths. The values by axis within one grain include tunnelling.", "Tunnelling isn't calculated again for the mean values without four-phonon scattering and with one isotope of each element, but is held at 0.73 W/(m K).", "By the fitted force constants, the lowest optical mode at Γ is 108 cm⁻¹, moving the atoms mostly along c, with 70% of its kinetic energy on Co and 20% on F; and the lowest mode of the waves that double the cell, at A, is 72 cm⁻¹, moving the atoms mostly perpendicular to c, with 46% of its kinetic energy on F, 25% on Co and 21% on Ni. A mode can be low because its atoms are heavy, so these shares needn't show which atom is held most loosely.", "A separate calculation of its harmonic spectrum, by frozen waves, found no imaginary mode at its own wavevectors."]}, "run_times": {"this_property": ["Drawing of randomly displaced supercells: 3 s on 4 vCPUs (AMD EPYC).", "r²SCAN+U single point, 82 runs (spin-polarised): from 16 s (54 atoms, 6 k-points) to 80 s (90 atoms, 6 k-points) on 16 vCPUs (AMD EPYC), summing to 49 min.", "PBEsol+U single point, 5 runs (18 atoms, spin-polarised): from 7 s (48 k-points, light settings) to 25 s (320 k-points) on 4 vCPUs (AMD EPYC), summing to 59 s.", "PBEsol+U search for the lowest filling of the orbitals, 2 runs (18 atoms, 18 k-points, spin-polarised, light settings): 6 to 92 s each on 4 vCPUs (AMD EPYC).", "PBEsol+U relaxation (18 atoms, 48 k-points, spin-polarised, 4 steps): 15 s on 4 vCPUs (AMD EPYC).", "PBEsol+U single point with band energies, 2 runs (18 atoms, 320 k-points, spin-polarised): 11 s (bands at 21 k-points) and 15 s (bands at 51 k-points) on 16 vCPUs (AMD EPYC).", "PBEsol+U DFPT permittivity and Born charges with their ground state (18 atoms, 48 k-points, further k-points of its own for the field's response, spin-polarised): 56 s on 16 vCPUs (AMD EPYC).", "phono3py and FourPhonon, phonon Boltzmann transport with three-phonon scattering and randomly sampled four-phonon processes, after a fit of force constants to given forces (18 atoms, 405 three-phonon q-points): 3.9 min on 16 vCPUs (AMD EPYC).", "Together these used 15 vCPU-hours."]}}